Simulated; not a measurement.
{"formula": "Gd3Tl5", "space_group": "Cmcm", "property": "magnetic ground state among collinear orders", "method": {"name": "r²SCAN", "program": "dft", "known_error": "On compounds whose moments are Gd's in our tests, it told rightly whether a magnet has a net moment or is an antiferromagnet in 74 of 88, and gave a net moment to 14 of the 68 antiferromagnets. Its competing phases and elements may have used any of our builds. Put on one zero, their energies agreed within 0.13 meV per atom in nine of ten, but about one magnetic run in fifty ended in another state."}, "notes": ["The moments are spins alone, and a site's is that within a sphere whose radius is about 0.4 of its atom's shortest bond.", "A label such as Gd1 counts that element's sites, in the structure's order.", "The values with spin–orbit coupling rest on a further run, with no atom moved and the spins started along c. All the others leave it out.", "r²SCAN can choose the wrong magnetic order in a metal."], "caution": "Some of these results are doubtful; see the notes after them.", "values": {"magnetic_order": "antiferromagnetic", "kind_of_order_is_decided_in_this_method": true, "net_moment_μB_per_formula_unit": 0.0, "site_moments_μB": {"Gd1": [7.25, -7.25], "Gd2": [7.22, -7.22]}, "with_spin_orbit": {"sizes_of_spin_moments_μB": {"Gd": 7.2}}, "without_it_on_the_same_k_points": {"sizes_of_spin_moments_μB": {"Gd": 7.24}}, "list_of_orders": [{"order": "the ground state's order (spins opposed in none of the Gd1–Gd2 pairs at 4.08 Å, 2/3 of the Gd2–Gd2 pairs at 4.19 Å, all of the Gd1–Gd2 pairs at 4.59 Å and none of the Gd1–Gd1 pairs at 5.59 Å)", "energy_meV_per_magnetic_atom": -23}, {"order": "spins opposed in half of the Gd1–Gd2 pairs at 4.08 Å, 1/3 of the Gd2–Gd2 pairs at 4.19 Å, half of the Gd1–Gd2 pairs at 4.59 Å and all of the Gd1–Gd1 pairs at 5.59 Å", "energy_meV_per_magnetic_atom": -21}, {"order": "spins opposed in none of the Gd1–Gd2 pairs at 4.08 Å, 2/3 of the Gd2–Gd2 pairs at 4.19 Å, half of the Gd1–Gd2 pairs at 4.59 Å and none of the Gd1–Gd1 pairs at 5.59 Å", "energy_meV_per_magnetic_atom": -16.2}, {"order": "spins opposed in all of the Gd1–Gd2 pairs at 4.08 Å, 2/3 of the Gd2–Gd2 pairs at 4.19 Å, half of the Gd1–Gd2 pairs at 4.59 Å and none of the Gd1–Gd1 pairs at 5.59 Å", "energy_meV_per_magnetic_atom": -7.7}, {"order": "parallel spins", "energy_meV_per_magnetic_atom": 0}]}, "structure": {"cell": {"a": 10.13, "b": 8.196, "c": 10.483}, "sites": [["Gd", "4c", 0, 0.1181, 0.25], ["Gd", "8e", 0.2937, 0, 0], ["Tl", "4c", 0, 0.5031, 0.25], ["Tl", "8f", 0, 0.1967, 0.5412], ["Tl", "8g", 0.2184, 0.7885, 0.25]], "relaxed_in": "r²SCAN", "starting_structure": "a calculated one from the Open Quantum Materials Database"}, "ground_state": {"method": "r²SCAN", "program": "dft", "energy_above_hull_meV_per_atom": 0}, "notes_on_the_results": {"notes": ["By their coarse meshes of k-points, the list's energies can be several meV off.", "Spins are parallel out to 4.08 Å, and opposed in 2/3 of the Gd2–Gd2 pairs at 4.19 Å and in all of the Gd1–Gd2 pairs at 4.59 Å. The spins form (010) layers 1.0 to 2.2 Å apart, three up and three down.", "This is the lowest state found from 21 collinear starts. The list's distances and energies, per Gd, are from rougher runs with fewer k-points, on the structure relaxed from parallel spins. With the full k-points, and relaxed only where that promised a gain, this state lies 26 meV per Gd below parallel spins. Relaxing this order promised next to no gain, so its structure is the one to which the parallel start relaxed. The list leaves out further states, from −15.6 up."]}}